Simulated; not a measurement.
{"formula": "Cs2PaOBr5", "space_group": "I4mm", "property": "electric field gradients and quadrupole couplings", "method": {"name": "r²SCAN+rVV10", "program": "dft", "known_error": "In our tests on 74 crystals, 83 quadrupole couplings of various elements lay typically 10% from the measured ones, and within 25% four times in five, though small ones can be far off."}, "notes": ["The gradients are for atoms at rest. Vzz is the tensor's principal value of largest size. A coupling is the size of eQVzz/h, for the isotope's tabulated quadrupole moment Q (Stone, IAEA, INDC(NDS)-0833, 2021). A site's number counts its element's sites in the structure's order. The gradients are calculated with harder PAW data than usual, which can change the gradients at elements other than Pa by about a tenth.", "Spin–orbit coupling is left out, which can move the gradients at and beside Pa. In our tests it moved some heavy elements' by next to nothing, and Bi's in Bi₂Se₃ by over half.", "The remaining notes are on the crystal's structure and ground state.", "Few compounds of Pa have been made, so a missing competing phase is likelier than usual.", "Where empty 5f levels set the gap, that in r²SCAN+rVV10 can be far narrower than a hybrid functional's, and we haven't tested it against measurement.", "With spin–orbit coupling a gap in r²SCAN+rVV10 is usually too narrow, so it needn't be nearer the real one than the gap without."], "caution": "Some of these results are doubtful; see the notes after them.", "structure": {"cell": {"a": 7.815, "c": 10.512}, "sites": [["Cs", "4b", 0, 0.5, 0], ["Pa", "2a", 0, 0, 0.236], ["O", "2a", 0, 0, 0.062], ["Br", "2a", 0, 0, 0.5002], ["Br", "8c", 0.2547, 0.2547, 0.2512]], "relaxed_in": "r²SCAN+rVV10", "starting_structure": "a calculated one from the Alexandria database"}, "values": {"sites": {"Cs": {"Vzz_1e21_V_per_m2": 1.96, "asymmetry": 0.07, "isotope": "133Cs", "quadrupole_coupling_size_MHz": 0.163, "highest_NQR_line_MHz": 0.035}, "Pa": {"Vzz_1e21_V_per_m2": 6.24, "asymmetry": 0.0, "Vzz_axis": "along c (towards a neighbouring O)"}, "O": {"Vzz_1e21_V_per_m2": -2.41, "asymmetry": 0.0, "isotope": "17O", "quadrupole_coupling_size_MHz": 1.49, "highest_NQR_line_MHz": 0.447}, "Br1": {"Vzz_1e21_V_per_m2": 8.05, "asymmetry": 0.0, "isotope": "79Br", "quadrupole_coupling_size_MHz": 60.1, "highest_NQR_line_MHz": 30.1}, "Br2": {"Vzz_1e21_V_per_m2": 5.41, "asymmetry": 0.99, "isotope": "79Br", "quadrupole_coupling_size_MHz": 40.4, "highest_NQR_line_MHz": 23.3}}}, "ground_state": {"method": "r²SCAN+rVV10", "program": "dft", "energy_above_hull_meV_per_atom": 27, "magnetic_order": "none"}, "notes_on_the_results": {"notes": ["Where the asymmetry is near 1, Vzz's sign and axis say little."]}, "run_times": {"this_property": ["r²SCAN+rVV10 single point with electric field gradients (9 atoms, 5×5×5 k-mesh, 800 eV cutoff): 2.2 min on 4 vCPUs (Intel Xeon)."]}}